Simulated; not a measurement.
{"formula": "Cs3Nd2BiSe6", "space_group": "C2/m", "property": "band gap", "method": {"name": "HSE06, without phonons or spin–orbit coupling, but for the values that name the coupling", "program": "Our DFT code (and our DFT code for the ground state's spin–orbit coupling)", "known_error": "In our tests on 56 compounds of Tl, Pb or Bi, HSE06 without spin–orbit coupling missed the measured gap by 0.5 eV on average, and was usually too wide."}, "notes": ["HSE06's band edges were sought on its k-mesh, at points where the ground state's bands lie at or near their edges, and where its own levels pointed to a narrower gap. So a place that symmetry doesn't fix is usually taken from those bands, and is only rough.", "Real 4f levels can lie within the gap, and absorb light below it.", "In our tests on 16 gaps under 4 eV, HSE06 with the coupling was 0.2 eV narrower than measured on average, and it can be 1 eV narrower in an ionic crystal.", "Coordinates of k are in the reciprocal axes of the conventional cell.", "The remaining notes are on the crystal's structure and ground state.", "Nd is calculated as trivalent, with its 4f electrons held in the core, so their moment and levels are left out. Its PAW file is pslibrary's, regenerated with an added f projector that was set by agreement with VASP."], "values": {"band_gap_eV": 2.93, "gap_type": "indirect", "valence_top_at": "near k = (0.17, 0.31, −0.28)", "conduction_bottom_at": "zone-boundary point k = (0, 1, 0)", "least_direct_gap_eV": 3.22, "least_direct_gap_at": "near k = (0.4, 0.37, −0.46)", "band_gap_with_spin_orbit_eV": 2.68, "least_direct_gap_with_spin_orbit_eV": 2.73}, "structure": {"cell": {"a": 7.518, "b": 13.025, "c": 8.695, "beta": 106.76}, "sites": [["Cs", "2a", 0, 0, 0], ["Cs", "4g", 0, 0.3337, 0], ["Nd", "4h", 0, 0.1668, 0.5], ["Bi", "2d", 0, 0.5, 0.5], ["Se", "4i", 0.2313, 0, 0.6928], ["Se", "8j", 0.2306, 0.3337, 0.6928]], "relaxed_in": "r²SCAN+rVV10", "starting_structure": "a calculated one from the Alexandria database"}, "ground_state": {"method": "r²SCAN+rVV10", "program": "Our DFT code, and our DFT code for spin–orbit coupling", "energy_above_hull_meV_per_atom": 2, "band_gap_eV": 2.49, "band_gap_with_spin_orbit_eV": 2.24, "magnetic_order_without_4f_moments": "none"}, "notes_on_the_results": {"notes": ["The gap with spin–orbit coupling is HSE06's, less the 0.25 eV that the coupling takes from the gap in r²SCAN+rVV10 on this structure. That is only an estimate. The least direct gap with it is estimated in the same way. HSE06 itself wasn't run with the coupling, which the build that ran it can't add with 4f electrons in the core.", "The remaining notes are on the crystal's structure and ground state.", "The earlier builds can't add it with PAW files that hold 4f electrons in the core. The two runs' gaps are 2.25 eV with the coupling and 2.50 eV without it, and the gap that is given adds that change to the ground state's own."]}, "run_times": {"this_property": ["Our DFT code, HSE06 single point with band energies (12 atoms, 3×3×3 k-mesh, bands at 7 k-points): 3.4 min on 16 vCPUs (Intel Xeon)."]}}